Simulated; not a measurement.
{"formula": "IrSn4", "space_group": "Ccce", "property": "surface energy and work function", "of": {"face": "(1 1 0)", "termination": "Sn, with Sn at 0.82 Å and Ir at 1.09 Å beneath it as cut"}, "method": {"name": "r²SCAN on a slab", "program": "dft", "known_error": "In our r²SCAN tests, work functions were 0.2 eV too low on average and up to 0.7 (37 faces of 16 crystals), and five elements' mean surface energies within 21% of measurement; compounds' are untested."}, "notes": ["The surface stress is rough: in our test on one face of a metal, it went from 0.8 to 1.9 N/m with the mesh and the thickness.", "The cut breaks 19.2 Sn–Sn (3.15 to 3.30 Å) and 9.6 Ir–Sn (2.76 Å) bonds per nm², for the two new faces together.", "The slab is bare and stoichiometric. A learned potential (PET-OMat) chose its cut and starting positions, from which r²SCAN relaxed it. A reconstruction may have been missed, and no other thickness was tried.", "The values leave out spin–orbit coupling.", "The remaining notes are on the crystal's structure and ground state.", "A real form can lie above another if it is made at high pressure or temperature. DFT can also misrank two forms, as r²SCAN puts rutile above anatase, and hcp Co above bcc.", "r²SCAN puts grey tin, the reference for Sn, about 0.1 eV per atom too far below white tin, the metal (against the real difference in Mehl et al., arXiv:2010.07168). So a metal's formation energy can be about 0.1 eV too high for each Sn atom, as our fit to measured intermetallics also finds, with a wide scatter. That changes its energy above the hull only where elemental Sn is a competing phase."], "caution": "The crystal's structure or ground state is in some doubt; see the notes after the results.", "structure": {"origin_choice": 2, "cell": {"a": 6.328, "b": 11.552, "c": 6.341}, "sites": [["Ir", "4a", 0, 0.25, 0.25], ["Sn", "16i", 0.1761, 0.1228, 0.5748]], "relaxed_in": "r²SCAN", "starting_structure": "a calculated one from the Materials Project", "slab": {"atoms": 30, "thickness_A": 16.6, "surface_cell": {"a": 6.34, "b": 6.59, "gamma": 90.0}}}, "values": {"surface_energy_J_per_m2": 0.78, "work_function_eV": 4.26, "tensile_surface_stress_averaged_over_directions_N_per_m": -0.1, "outer_atoms_move_out_from_slab_middle_A": {"Sn": -0.17}}, "ground_state": {"method": "r²SCAN", "program": "dft", "energy_above_hull_meV_per_atom": 31, "magnetic_order": "none"}, "notes_on_the_results": {"notes": ["The remaining notes are on the crystal's structure and ground state.", "Another structure of this formula, one built by analogy with a form of RhSn₄, in space group P3_121, lies 18 meV per atom below the crystal."]}, "run_times": {"this_property": ["The learned potential PET-OMat, first guess at the structure, which DFT may not use (10 atoms): 8 s on 4 vCPUs (Intel Xeon).", "The learned potential PET-OMat, screening and relaxations of candidate slabs, 3 runs (at most 112 atoms): from 44 s (1 face) to 3.0 min (14 faces) on 16 vCPUs, summing to 5.2 min.", "r²SCAN relaxation in a fixed cell, 3 runs (36 k-points, cell with vacuum, 7 steps): from 1.8 min (20 atoms) to 5.1 min (30 atoms) on 16 vCPUs (AMD EPYC), summing to 9.6 min.", "r²SCAN single point, 6 runs: from 9 s (10 atoms, 891 k-points) to 84 s (30 atoms, 81 k-points, cell with vacuum) on 16 vCPUs (AMD EPYC), summing to 3.3 min.", "Together these used 4.8 vCPU-hours.", "These runs were for 3 cuts of its faces together."]}}